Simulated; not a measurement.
{"formula": "C20H13N3OS", "space_group": "P-1", "property": "spin–orbit splittings at the band edges", "method": {"name": "r²SCAN with spin–orbit coupling", "program": "dft", "known_error": "In our tests on 11 semiconductors with no atom heavier than tellurium, r²SCAN's split-off energies were typically 5% under the measured ones (in Carrier and Wei, arXiv:cond-mat/0403409), while its gaps are usually too narrow, and its spin splittings have had only one test against measurement (Sakano et al., arXiv:1205.3005)."}, "notes": ["The bands, and so the gap, were made self-consistent with spin–orbit coupling, with no atom moved.", "The crystal has an inversion, which with time reversal keeps every level twofold, so no band's spins are split.", "Coordinates of k are in the reciprocal axes of the conventional cell."], "caution": "The crystal's structure or ground state is in some doubt; see the notes after the results.", "structure": {"cell": {"a": 8.77, "b": 8.965, "c": 10.227, "alpha": 112.13, "beta": 91.66, "gamma": 91.9}, "sites": [["C", "2i", 0.0172, 0.2297, 0.1462], ["C", "2i", 0.0275, 0.5262, 0.2533], ["C", "2i", 0.0763, 0.3814, 0.1572], ["C", "2i", 0.091, 0.6813, 0.2578], ["C", "2i", 0.088, 0.4885, 0.6559], ["C", "2i", 0.1009, 0.8205, 0.3824], ["C", "2i", 0.0975, 0.7893, 0.7699], ["C", "2i", 0.1496, 0.6934, 0.136], ["C", "2i", 0.1513, 0.6442, 0.6689], ["C", "2i", 0.1634, 0.9391, 0.7822], ["C", "2i", 0.1729, 0.9614, 0.3862], ["C", "2i", 0.2212, 0.8346, 0.1382], ["C", "2i", 0.2279, 0.0639, 0.7888], ["C", "2i", 0.2376, 0.968, 0.2652], ["C", "2i", 0.3186, 0.1935, 0.7804], ["C", "2i", 0.3921, 0.461, 0.8625], ["C", "2i", 0.4058, 0.1086, 0.1679], ["C", "2i", 0.4258, 0.1569, 0.6745], ["C", "2i", 0.4822, 0.72, 0.3351], ["C", "2i", 0.5015, 0.4358, 0.7617], ["H", "2i", 0.0618, 0.1234, 0.0675], ["H", "2i", 0.0562, 0.8169, 0.4785], ["H", "2i", 0.1382, 0.5901, 0.0369], ["H", "2i", 0.1637, 0.3836, 0.0848], ["H", "2i", 0.1829, 0.0677, 0.4827], ["H", "2i", 0.2637, 0.8398, 0.0415], ["H", "2i", 0.3338, 0.1129, 0.0801], ["H", "2i", 0.3781, 0.5814, 0.9405], ["H", "2i", 0.3983, 0.7444, 0.4155], ["H", "2i", 0.4349, 0.0326, 0.6038], ["H", "2i", 0.4261, 0.4644, 0.239], ["H", "2i", 0.4754, 0.003, 0.1306], ["H", "2i", 0.4813, 0.2163, 0.2112], ["O", "2i", 0.3167, 0.1073, 0.2816], ["N", "2i", 0.1534, 0.3667, 0.5549], ["N", "2i", 0.2623, 0.6358, 0.5791], ["N", "2i", 0.3017, 0.3445, 0.8739], ["S", "2i", 0.2797, 0.4469, 0.4877]], "relaxed_in": "r²SCAN+rVV10", "starting_structure": "a measured one from the Crystallography Open Database"}, "values": {"r²SCAN_gap_without_the_coupling_eV": 1.72, "r²SCAN_gap_with_the_coupling_eV": 1.72, "valence_top_at": "zone-boundary point k = (0.5, 0, 0)", "conduction_bottom_at": "near k = (0.42, 0.42, −0.42)", "valence_spin_splitting_meV": 0, "valence_spin_splitting_coefficient_α_eV_Å": 0, "conduction_spin_splitting_meV": 0, "conduction_spin_splitting_coefficient_α_eV_Å": 0}, "ground_state": {"method": "r²SCAN+rVV10", "program": "dft", "energy_above_hull_meV_per_atom": 297, "magnetic_order": "none"}, "notes_on_the_results": {"notes": ["Without the coupling, neither edge is a threefold level that lies clear of the other bands, so no split-off energy is given.", "The remaining notes are on the crystal's structure and ground state.", "Its volume ends 6% smaller than in the measured structure from which it began. The calculation leaves out thermal and zero-point expansion.", "In our tests on crystals of molecules, so narrow a gap in r²SCAN+rVV10 was typically 25 to 40% narrower than HSE06's, which may itself be too narrow."]}, "run_times": {"this_property": ["r²SCAN single point, 2 runs (76 atoms): 30 s (18 k-points) and 62 s (72 k-points) on 16 vCPUs (Intel Xeon).", "r²SCAN single point with band energies, 3 runs (76 atoms, 18 k-points): from 22 s (bands at 15 k-points) to 46 s (bands at 55 k-points) on 16 vCPUs (Intel Xeon), summing to 99 s.", "r²SCAN+SOC single point with band energies (76 atoms, 18 k-points, with a search for the band edges over many further k-points): 75 s on 16 vCPUs (Intel Xeon).", "Together these used 71 vCPU-minutes."]}}